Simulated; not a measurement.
{"formula": "Ba2SrTe3", "space_group": "Immm", "property": "Bader charges", "method": {"name": "r²SCAN+rVV10, with Bader's analysis of the density", "program": "our DFT code", "known_error": "In our tests on over 100 crystals, our DFT code's and VASP's mean charges of an element differed by 0.01 e in the median, and by about 0.3 e at most, in perchlorates, where our DFT code's match a calculation with all the electrons."}, "notes": ["A Bader charge is not an oxidation state: in a salt it's usually smaller, and in an alloy it also counts how the atoms share the space.", "Our own script averages the atoms' charges, and gives any maximum of the density on a bond between two like atoms of a non-metal or metalloid to those atoms.", "The values leave out spin–orbit coupling.", "The remaining notes are on the crystal's structure and ground state.", "The gap in r²SCAN+rVV10 is typically 20 to 30% too narrow, by our tests.", "With spin–orbit coupling a gap in r²SCAN+rVV10 is usually too narrow, so it needn't be nearer the real one than the gap without."], "structure": {"cell": {"a": 4.873, "b": 6.917, "c": 14.644}, "sites": [["Ba", "4i", 0, 0, 0.3322], ["Sr", "2a", 0, 0, 0], ["Te", "2d", 0.5, 0, 0.5], ["Te", "4j", 0.5, 0, 0.1593]], "relaxed_in": "r²SCAN+rVV10", "starting_structure": "a calculated one from the Alexandria database"}, "values": {"mean_charges_e": {"Ba": 1.41, "Sr": 1.5, "Te": -1.44}, "mean_basin_volumes_Å3": {"Ba": 29.3, "Sr": 21.6, "Te": 55.6}}, "ground_state": {"method": "r²SCAN+rVV10", "program": "our DFT code", "energy_above_hull_meV_per_atom": 11, "magnetic_order": "none"}, "run_times": {"this_property": ["Our DFT code, r²SCAN+rVV10 single point with Bader charges (6 atoms, 160 k-points): 21 s on 4 vCPUs (AMD EPYC)."]}}